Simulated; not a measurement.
{"material": "amorphous SiO₂/largely crystalline HfO₂ with an oxide layer of 75% Ga and 25% Te", "family": "dipole layers between amorphous silica and largely crystalline hafnia", "design": {"dopant": "Te", "codopant": "Ga", "share": 75}, "added_cations_1e14_per_cm2": {"Ga": 5.44, "Te": 1.81}, "method": "Learned potentials made this structure. NEP89 quenched the two films, and PET-MAD relaxed them, and then, with every mass set to 25 u, melted the middle of the stack at 5000 K, held it at 3200 K for 4.5 ps, cooled it to 1400 K in 9 ps and then to 100 K, and relaxed it. r²SCAN at 500 eV (PAW, Γ point, dipole correction) then relaxed it for up to 12 steps, towards 0.12 eV/Å. Atoms tagged 0 stayed where the potentials put them, and those tagged 2 moved as one body. The undoped stacks' and crystalline oxides' values were calculated beforehand in the DFT code, with the same PAW files. A threshold shift is the vacuum step of a blank, which is the same stack with a layer of HfO₂, less this stack's.", "check_against_measurements": "This method missed its check: for six elements, differences between mean shifts were 0.32 V off, where 0.25 was allowed and predicting no change gives 0.44. That supports a large change's direction, and not its size. The other quantities are unchecked. No measured shift was compared for Ga. No measured shift was compared for Te.", "limits": "There is no silicon channel, gate metal or fixed charge, and the layer was put at the interface by hand. The potentials have no explicit long-range electrostatics. PET-MAD's energies favour large dipoles more than r²SCAN's do, so it probably exaggerates differences between layers. The slab's free faces can set its gap. The melt's height is fixed by an assumed volume for each oxide, which the added thickness mostly repeats.", "note": "This is one small glass. Its step scatters from glass to glass by 0.6 to 1.2 V, depending on the layer, so only the mean of many is a prediction. A state's shares are as the DFT code divides it among the atoms, and another division would give other shares.", "zero_of_the_shifts": "The blank only adds HfO₂ to HfO₂, which should shift nothing, yet its vacuum step lies 0.26 ± 0.05 V from that of the stack with no layer, for an unknown cause. So the zero of these shifts is unsure by about that much, and those from the blank were mostly more negative than the measured ones. This layer's mean shift is negative from the blank and positive from the stack with no layer, so the calculation doesn't show which way it moves a threshold.", "threshold_shift_of_all_cells_V": {"mean": -0.071, "standard_error": 0.067, "cells": 128, "mean_from_the_stack_with_no_layer": 0.193}, "r2SCAN": {"vacuum_step_hafnia_less_silica_eV": -2.48, "slab_gap_eV": 3.118, "highest_filled_state_shares": {"O": 0.95, "Si": 0.02, "Hf": 0.01, "Ga": 0.02, "Te": 0.0}, "lowest_empty_state_shares": {"O": 0.39, "Si": 0.0, "Hf": 0.61, "Ga": 0.0, "Te": 0.0}, "threshold_shift_V": 0.803, "largest_force_left_eV_per_angstrom": 1.985, "dopants": {"Ga": {"effective_coordination_number": 3.68, "oxygen_bond_angstrom": 1.841, "share_of_its_oxygens_on_Si": 0.42, "share_of_its_oxygens_on_Hf": 0.47}, "Te": {"effective_coordination_number": 2.99, "oxygen_bond_angstrom": 1.883, "share_of_its_oxygens_on_Si": 0.0, "share_of_its_oxygens_on_Hf": 0.83}}, "Si_O_Si_bridges": 41, "oxygens_on_one_Si": 14, "O_O_bonds": 0}, "structure_from_the_learned_potentials": {"cell_angstrom": [10.5, 10.5, 29.0], "elements": "O O O O Si O O Si Si Si O O Si O O O O Si Si O O O O O Si Si O Si O O O O O Si Si Si O Si Si Si Si O O O O O O Si O O O O O O O O O O Si Si Si O O Si O O Si O O O Si O O O Hf O O Hf O O O Hf O O Hf O Hf Hf O O O O Hf Hf Hf O O O Hf Hf O O O O O O O Hf Hf Hf Hf O O Hf Hf O O O O Hf O O Hf Hf O Hf O Hf O O O Hf O O O O O O Hf O O O O O O O O Ga O O Ga O O O O O Ga O O Ga Te Ga Ga O Te", "tags": "010010111110011101101110100110101000000001110010011010100001000001101110212112121222212221121112211222222211111112221111121121121212121222221211111111111111111111111", "positions_angstrom": [[6.782, 2.084, 7.449], [9.064, 8.197, 10.625], [2.41, 1.189, 8.246], [6.141, 0.869, 5.209], [10.493, 6.157, 12.305], [6.708, 7.78, 6.478], [7.906, 0.713, 16.878], [8.83, 1.229, 11.855], [10.288, 5.0, 9.726], [5.156, 10.347, 10.719], [4.908, 2.598, 12.189], [4.824, 8.987, 5.33], [7.979, 6.825, 6.896], [4.19, 4.262, 15.101], [4.607, 6.238, 9.737], [8.733, 5.471, 9.879], [10.348, 5.186, 8.131], [2.385, 0.384, 9.658], [8.373, 7.059, 9.772], [9.706, 1.882, 7.852], [1.152, 1.027, 10.449], [6.9, 6.824, 10.557], [6.08, 2.285, 14.517], [5.014, 4.557, 7.646], [6.309, 2.905, 13.011], [10.426, 5.354, 6.516], [1.465, 5.712, 6.064], [0.818, 2.418, 11.215], [2.144, 9.334, 9.27], [2.702, 5.34, 8.342], [0.24, 3.507, 10.157], [10.083, 3.88, 5.959], [10.182, 2.07, 12.31], [9.359, 0.531, 8.686], [7.016, 2.098, 5.836], [4.957, 0.007, 5.938], [5.346, 5.989, 5.388], [6.513, 0.741, 8.306], [1.21, 9.049, 7.97], [5.143, 7.518, 5.997], [9.977, 2.309, 6.305], [5.209, 8.848, 10.027], [8.722, 10.343, 12.664], [0.89, 5.163, 13.182], [9.336, 6.486, 6.02], [7.905, 10.429, 8.325], [3.666, 0.455, 10.607], [2.366, 6.455, 7.215], [0.948, 1.643, 5.97], [5.597, 10.178, 12.259], [6.052, 0.883, 9.845], [7.331, 5.355, 7.085], [9.04, 5.494, 12.462], [8.602, 1.874, 5.496], [3.972, 3.671, 9.98], [1.222, 7.476, 7.76], [6.362, 3.542, 5.436], [3.753, 7.246, 6.861], [2.174, 0.802, 6.65], [5.326, 7.349, 10.637], [5.979, 4.816, 6.366], [10.334, 9.829, 8.245], [5.356, 10.391, 7.535], [4.13, 4.898, 8.963], [1.809, 9.721, 6.622], [0.556, 6.015, 10.744], [3.718, 3.503, 11.583], [3.577, 0.885, 5.83], [9.064, 0.983, 10.242], [5.063, 7.358, 12.21], [7.826, 9.656, 16.329], [8.545, 7.534, 8.216], [7.66, 5.591, 21.964], [0.907, 3.159, 17.983], [2.409, 6.71, 22.261], [0.255, 1.024, 16.745], [7.808, 5.613, 18.595], [9.411, 1.459, 22.262], [9.322, 3.928, 16.752], [7.658, 8.117, 21.772], [5.352, 4.379, 19.646], [4.159, 4.126, 23.361], [4.15, 2.87, 21.778], [5.909, 8.083, 23.724], [2.408, 1.461, 22.262], [9.713, 6.421, 16.488], [5.911, 6.709, 22.256], [4.158, 9.376, 23.359], [2.412, 5.276, 23.791], [2.242, 2.847, 11.883], [4.368, 3.039, 17.397], [0.656, 8.117, 21.775], [7.4, 7.92, 19.601], [9.369, 2.126, 17.943], [4.175, 2.595, 19.404], [5.912, 5.275, 23.784], [0.657, 2.867, 21.78], [7.468, 8.98, 17.858], [6.91, 0.592, 18.717], [5.91, 1.459, 22.261], [9.41, 2.832, 23.732], [2.406, 8.083, 23.73], [5.909, 0.023, 23.787], [2.41, 0.025, 23.788], [4.158, 0.344, 21.968], [7.658, 2.867, 21.776], [6.032, 1.897, 20.193], [0.835, 5.15, 16.839], [0.826, 4.027, 19.84], [0.646, 7.557, 19.569], [4.199, 9.878, 19.83], [5.893, 6.836, 20.174], [6.622, 9.384, 15.316], [0.659, 9.372, 23.359], [7.66, 9.371, 23.357], [9.41, 0.022, 23.789], [5.147, 6.178, 17.494], [9.242, 9.171, 15.793], [0.356, 5.686, 18.828], [5.817, 8.742, 13.568], [9.264, 7.299, 20.164], [7.66, 0.342, 21.97], [2.583, 4.995, 14.019], [4.123, 6.191, 19.247], [9.408, 8.08, 23.727], [7.262, 3.784, 19.795], [9.377, 3.407, 19.676], [7.661, 4.125, 23.357], [3.115, 1.374, 15.581], [9.408, 5.274, 23.786], [2.678, 5.514, 17.685], [0.66, 4.124, 23.364], [2.071, 6.471, 15.382], [5.908, 2.834, 23.729], [1.728, 9.261, 15.462], [0.66, 0.34, 21.969], [0.661, 5.589, 21.97], [2.408, 2.834, 23.734], [9.411, 6.708, 22.257], [4.151, 8.119, 21.774], [8.823, 0.833, 19.408], [4.158, 5.593, 21.969], [2.869, 1.099, 20.091], [2.769, 3.971, 19.862], [3.798, 8.25, 18.914], [4.835, 0.578, 18.388], [4.117, 8.143, 14.539], [7.334, 5.972, 12.421], [1.495, 3.808, 15.468], [2.325, 6.683, 20.231], [4.207, 4.803, 16.824], [3.63, 4.905, 12.367], [7.334, 2.716, 18.172], [6.227, 9.596, 20.044], [7.514, 7.708, 13.162], [6.488, 4.52, 13.028], [1.661, 2.133, 16.276], [7.547, 2.156, 12.25], [0.704, 8.794, 18.128], [4.584, 2.408, 15.51], [3.034, 8.063, 16.041], [9.089, 8.61, 12.418], [0.296, 9.651, 16.539], [0.058, 7.665, 12.879], [8.128, 5.423, 16.719]]}, "structure_after_r2SCAN": {"cell_angstrom": [10.5, 10.5, 29.0], "elements": "O O O O Si O O Si Si Si O O Si O O O O Si Si O O O O O Si Si O Si O O O O O Si Si Si O Si Si Si Si O O O O O O Si O O O O O O O O O O Si Si Si O O Si O O Si O O O Si O O O Hf O O Hf O O O Hf O O Hf O Hf Hf O O O O Hf Hf Hf O O O Hf Hf O O O O O O O Hf Hf Hf Hf O O Hf Hf O O O O Hf O O Hf Hf O Hf O Hf O O O Hf O O O O O O Hf O O O O O O O O Ga O O Ga O O O O O Ga O O Ga Te Ga Ga O Te", "tags": "010010111110011101101110100110101000000001110010011010100001000001101110212112121222212221121112211222222211111112221111121121121212121222221211111111111111111111111", "positions_angstrom": [[6.782, 2.084, 7.449], [9.199, 8.448, 10.479], [2.41, 1.189, 8.246], [6.141, 0.869, 5.209], [11.16, 6.487, 12.277], [6.708, 7.78, 6.478], [8.319, 1.584, 16.325], [9.047, 1.301, 11.808], [10.501, 5.14, 9.76], [5.21, 10.356, 10.738], [5.181, 2.702, 12.229], [4.824, 8.987, 5.33], [7.979, 6.825, 6.896], [5.333, 5.454, 14.935], [4.658, 6.245, 9.77], [8.968, 5.725, 10.19], [10.348, 5.186, 8.131], [2.441, 0.396, 9.67], [8.43, 7.275, 9.774], [9.706, 1.882, 7.852], [1.279, 1.136, 10.492], [7.005, 6.992, 10.513], [6.785, 2.992, 14.396], [5.014, 4.557, 7.646], [6.679, 3.163, 12.764], [10.426, 5.354, 6.516], [1.465, 5.712, 6.064], [1.026, 2.553, 11.226], [2.133, 9.353, 9.284], [2.702, 5.34, 8.342], [0.37, 3.631, 10.176], [10.083, 3.88, 5.959], [10.359, 2.153, 12.285], [9.359, 0.531, 8.686], [7.016, 2.098, 5.836], [4.957, 0.007, 5.938], [5.346, 5.989, 5.388], [6.513, 0.741, 8.306], [1.21, 9.049, 7.97], [5.143, 7.518, 5.997], [9.977, 2.309, 6.305], [5.211, 8.831, 10.143], [8.879, 10.438, 12.647], [1.912, 6.07, 13.163], [9.336, 6.486, 6.02], [7.905, 10.429, 8.325], [3.716, 0.449, 10.648], [2.366, 6.455, 7.215], [0.948, 1.643, 5.97], [5.83, 10.268, 12.237], [6.069, 0.888, 9.836], [7.331, 5.355, 7.085], [9.844, 5.665, 12.747], [8.602, 1.874, 5.496], [4.091, 3.691, 10.001], [1.222, 7.476, 7.76], [6.362, 3.542, 5.436], [3.753, 7.246, 6.861], [2.174, 0.802, 6.65], [5.4, 7.32, 10.715], [5.979, 4.816, 6.366], [10.334, 9.829, 8.245], [5.356, 10.391, 7.535], [4.13, 4.898, 8.963], [1.809, 9.721, 6.622], [0.933, 6.144, 10.661], [3.962, 3.613, 11.646], [3.577, 0.885, 5.83], [9.204, 0.97, 10.228], [5.186, 7.392, 12.35], [8.508, 10.47, 15.991], [8.545, 7.534, 8.216], [8.866, 6.937, 21.81], [2.042, 4.174, 17.822], [3.614, 8.056, 22.107], [1.161, 2.123, 16.407], [9.038, 6.38, 18.455], [10.616, 2.804, 22.108], [10.483, 4.924, 16.547], [8.864, 9.463, 21.618], [6.525, 5.539, 19.495], [5.364, 5.472, 23.207], [5.356, 4.216, 21.624], [7.114, 9.429, 23.57], [3.614, 2.807, 22.108], [10.553, 7.466, 16.42], [7.116, 8.055, 22.102], [5.363, 10.722, 23.205], [3.617, 6.622, 23.637], [2.428, 3.033, 11.86], [5.532, 4.274, 17.249], [1.861, 9.462, 21.621], [8.537, 9.336, 19.462], [10.524, 3.145, 17.792], [5.302, 3.822, 19.252], [7.117, 6.621, 23.631], [1.862, 4.213, 21.626], [8.305, 9.899, 17.59], [7.858, 1.728, 18.252], [7.115, 2.805, 22.107], [10.615, 4.177, 23.579], [3.612, 9.429, 23.576], [7.114, 1.369, 23.634], [3.615, 1.371, 23.635], [5.364, 1.69, 21.815], [8.864, 4.213, 21.623], [7.189, 3.092, 19.998], [1.853, 6.327, 16.651], [1.972, 5.081, 19.625], [1.8, 8.699, 19.304], [5.28, 11.095, 19.713], [7.14, 8.094, 19.998], [7.344, 9.768, 15.068], [1.864, 10.718, 23.206], [8.865, 10.717, 23.204], [10.615, 1.368, 23.635], [6.433, 7.283, 17.375], [10.034, 10.193, 15.55], [1.502, 6.772, 18.72], [6.467, 8.92, 13.472], [10.426, 8.586, 19.954], [8.865, 1.688, 21.817], [3.805, 6.259, 13.724], [5.33, 7.437, 19.086], [10.614, 9.426, 23.573], [8.397, 4.849, 19.597], [10.585, 4.1, 19.63], [8.866, 5.471, 23.203], [4.068, 2.419, 15.622], [10.614, 6.62, 23.633], [3.843, 6.852, 17.467], [1.865, 5.47, 23.21], [2.548, 7.654, 15.326], [7.113, 4.18, 23.575], [2.606, 10.354, 15.099], [1.865, 1.686, 21.816], [1.867, 6.935, 21.817], [3.613, 4.18, 23.58], [10.616, 8.054, 22.104], [5.356, 9.465, 21.621], [9.859, 1.526, 18.76], [5.364, 6.939, 21.816], [3.946, 2.385, 20.018], [3.903, 5.197, 19.666], [5.028, 9.474, 18.736], [5.782, 1.823, 18.258], [4.755, 8.423, 14.512], [8.179, 5.917, 12.157], [2.74, 5.027, 15.348], [3.516, 7.99, 20.072], [5.339, 6.044, 16.671], [4.213, 5.066, 12.314], [8.528, 3.718, 17.938], [7.318, 10.899, 19.881], [7.961, 7.692, 12.958], [6.934, 4.716, 12.375], [2.617, 3.294, 16.093], [7.76, 2.217, 12.036], [1.829, 9.762, 17.679], [5.492, 3.498, 15.464], [3.675, 9.071, 15.916], [9.44, 8.802, 12.248], [1.126, 10.753, 16.146], [0.51, 8.062, 12.585], [9.136, 6.29, 16.564]]}, "run_times": ["melt and quench of 2 cells with the learned potential PET-MAD, 64 runs (165 atoms): 2,039 to 6,008 s each on 4 vCPUs (AMD EPYC, Intel Xeon).", "r²SCAN relaxation, 128 runs (165 atoms): 120 to 684 s each on 16 vCPUs (AMD EPYC, Intel Xeon).", "HSE06 single point, 4 runs (165 atoms): 611 to 783 s each on 16 vCPUs (AMD EPYC)."]}